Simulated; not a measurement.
{"series": "dissociative adsorption, as the site's atoms change (reaction: SiH₂Cl₂(g) → SiH₂Cl* + Cl*; crystal: Si; face: (001)-2×1; cover of the other sites: H; site: neighbouring atoms of two dimers in one row)", "what_changes": "the site's atoms", "about": "These values are gathered from the members' own records, and the series may have further members that aren't given here. A pair of members is compared in the methods that have both. The methods disagree on it if two put it in opposite orders, each by more than any stated margin, and it's otherwise too close to tell if one is within that margin. Signs are counted likewise. A percentage is null where the mean size is within the margin. Agreement between methods doesn't show that they're right.", "quantities": [{"quantity": "the barrier from the lowest earlier minimum on the surface to the saddle, in eV", "methods_and_checks": ["Plane-wave PAW DFT on slabs in the DFT code, with no zero-point terms. A learned potential proposed the structures, r²SCAN+rVV10 converged them, and any other method is a single point on those. This sort of step missed our check against measurements. Against 3 measured activation energies of hydrides' and HCl's sticking on Si(001) and Ge(001), with zero-point terms added and the lowest of our mechanisms for each, r²SCAN+rVV10 was off by 0.33 eV on average (98% of their mean size), and too low in each. On the same structures the error was 0.26 eV (77%) in HSE06-D3(BJ), 0.21 eV (62%) in rev-vdW-DF2, 0.19 eV (57%) in RPBE. An apparent activation energy of sticking is only a rough measure of the saddle's energy from the gas. RPBE has no dispersion term, so can put a state that dispersion binds, as it does a large adsorbed molecule, far too high. The methods' agreement is therefore also counted without it."], "members": [{"member": "at neighbouring atoms of two dimers in one row (bare Ge and bare Ge)", "note": "Its own record lists a doubt.", "r²SCAN+rVV10": 0.2, "HSE06-D3(BJ)": 0.19, "rev-vdW-DF2": 0.28, "RPBE": 0.37}, {"member": "at neighbouring atoms of two dimers in one row (bare Si and bare Ge)", "r²SCAN+rVV10": 0.08, "HSE06-D3(BJ)": 0.07, "rev-vdW-DF2": 0.14, "RPBE": 0.19}, {"member": "at neighbouring atoms of two dimers in one row (bare Si and bare Si)", "r²SCAN+rVV10": 0.35, "HSE06-D3(BJ)": 0.29, "rev-vdW-DF2": 0.14, "RPBE": 0.25}], "agreement": {"margin": 0.03, "all methods but RPBE": {"on_each_member's_sign": {"agree": 3, "disagree": 0}, "on_each_pair's_order": {"agree": 1, "disagree": 1, "too_close_to_tell": 1}}, "all methods": {"on_each_member's_sign": {"agree": 3, "disagree": 0}, "on_each_pair's_order": {"agree": 1, "disagree": 1, "too_close_to_tell": 1}}, "HSE06-D3(BJ) against r²SCAN+rVV10": {"on_each_member's_sign": {"agree": 3, "disagree": 0}, "on_each_pair's_order": {"agree": 3, "disagree": 0}, "mean_difference": -0.0267, "mean_absolute_difference_as_percent_of_the_mean_size": 12.7, "mean_absolute_difference_in_changes_between_members_as_percent_of_their_mean_size": 18.5}, "rev-vdW-DF2 against r²SCAN+rVV10": {"on_each_member's_sign": {"agree": 3, "disagree": 0}, "on_each_pair's_order": {"agree": 1, "disagree": 1, "too_close_to_tell": 1}, "mean_difference": -0.0233, "mean_absolute_difference_as_percent_of_the_mean_size": 55.6, "mean_absolute_difference_in_changes_between_members_as_percent_of_their_mean_size": 107.4}, "RPBE against r²SCAN+rVV10": {"on_each_member's_sign": {"agree": 3, "disagree": 0}, "on_each_pair's_order": {"agree": 2, "disagree": 1}, "mean_difference": 0.06, "mean_absolute_difference_as_percent_of_the_mean_size": 60.3, "mean_absolute_difference_in_changes_between_members_as_percent_of_their_mean_size": 100.0}}}, {"quantity": "the largest rise on the whole way from the reactants to the products, any desorption included, in eV", "methods_and_checks": ["Plane-wave PAW DFT on slabs in the DFT code, with no zero-point terms. A learned potential proposed the structures, r²SCAN+rVV10 converged them, and any other method is a single point on those. This sort of step missed our check against measurements. Against 3 measured activation energies of hydrides' and HCl's sticking on Si(001) and Ge(001), with zero-point terms added and the lowest of our mechanisms for each, r²SCAN+rVV10 was off by 0.33 eV on average (98% of their mean size), and too low in each. On the same structures the error was 0.26 eV (77%) in HSE06-D3(BJ), 0.21 eV (62%) in rev-vdW-DF2, 0.19 eV (57%) in RPBE. An apparent activation energy of sticking is only a rough measure of the saddle's energy from the gas. RPBE has no dispersion term, so can put a state that dispersion binds, as it does a large adsorbed molecule, far too high. The methods' agreement is therefore also counted without it."], "members": [{"member": "at neighbouring atoms of two dimers in one row (bare Ge and bare Ge)", "note": "Its own record lists a doubt.", "r²SCAN+rVV10": 0.2, "HSE06-D3(BJ)": 0.19, "rev-vdW-DF2": 0.28, "RPBE": 0.42}, {"member": "at neighbouring atoms of two dimers in one row (bare Si and bare Ge)", "r²SCAN+rVV10": 0.08, "HSE06-D3(BJ)": 0.07, "rev-vdW-DF2": 0.14, "RPBE": 0.24}, {"member": "at neighbouring atoms of two dimers in one row (bare Si and bare Si)", "r²SCAN+rVV10": 0.35, "HSE06-D3(BJ)": 0.29, "rev-vdW-DF2": 0.14, "RPBE": 0.5}], "agreement": {"margin": 0.03, "all methods but RPBE": {"on_each_member's_sign": {"agree": 3, "disagree": 0}, "on_each_pair's_order": {"agree": 1, "disagree": 1, "too_close_to_tell": 1}}, "all methods": {"on_each_member's_sign": {"agree": 3, "disagree": 0}, "on_each_pair's_order": {"agree": 1, "disagree": 1, "too_close_to_tell": 1}}, "HSE06-D3(BJ) against r²SCAN+rVV10": {"on_each_member's_sign": {"agree": 3, "disagree": 0}, "on_each_pair's_order": {"agree": 3, "disagree": 0}, "mean_difference": -0.0267, "mean_absolute_difference_as_percent_of_the_mean_size": 12.7, "mean_absolute_difference_in_changes_between_members_as_percent_of_their_mean_size": 18.5}, "rev-vdW-DF2 against r²SCAN+rVV10": {"on_each_member's_sign": {"agree": 3, "disagree": 0}, "on_each_pair's_order": {"agree": 1, "disagree": 1, "too_close_to_tell": 1}, "mean_difference": -0.0233, "mean_absolute_difference_as_percent_of_the_mean_size": 55.6, "mean_absolute_difference_in_changes_between_members_as_percent_of_their_mean_size": 107.4}, "RPBE against r²SCAN+rVV10": {"on_each_member's_sign": {"agree": 3, "disagree": 0}, "on_each_pair's_order": {"agree": 3, "disagree": 0}, "mean_difference": 0.177, "mean_absolute_difference_as_percent_of_the_mean_size": 84.1, "mean_absolute_difference_in_changes_between_members_as_percent_of_their_mean_size": 25.9}}}, {"quantity": "the saddle's energy from the gas, in eV", "methods_and_checks": ["Plane-wave PAW DFT on slabs in the DFT code, with no zero-point terms. A learned potential proposed the structures, r²SCAN+rVV10 converged them, and any other method is a single point on those. This sort of step missed our check against measurements. Against 3 measured activation energies of hydrides' and HCl's sticking on Si(001) and Ge(001), with zero-point terms added and the lowest of our mechanisms for each, r²SCAN+rVV10 was off by 0.33 eV on average (98% of their mean size), and too low in each. On the same structures the error was 0.26 eV (77%) in HSE06-D3(BJ), 0.21 eV (62%) in rev-vdW-DF2, 0.19 eV (57%) in RPBE. An apparent activation energy of sticking is only a rough measure of the saddle's energy from the gas. RPBE has no dispersion term, so can put a state that dispersion binds, as it does a large adsorbed molecule, far too high. The methods' agreement is therefore also counted without it."], "members": [{"member": "at neighbouring atoms of two dimers in one row (bare Ge and bare Ge)", "note": "Its own record lists a doubt.", "r²SCAN+rVV10": -0.21, "HSE06-D3(BJ)": -0.39, "rev-vdW-DF2": -0.31, "RPBE": 0.42}, {"member": "at neighbouring atoms of two dimers in one row (bare Si and bare Ge)", "r²SCAN+rVV10": -0.35, "HSE06-D3(BJ)": -0.54, "rev-vdW-DF2": -0.5, "RPBE": 0.24}, {"member": "at neighbouring atoms of two dimers in one row (bare Si and bare Si)", "r²SCAN+rVV10": -0.02, "HSE06-D3(BJ)": -0.26, "rev-vdW-DF2": -0.25, "RPBE": 0.5}], "agreement": {"margin": 0.03, "all methods but RPBE": {"on_each_member's_sign": {"agree": 2, "disagree": 0, "too_close_to_tell": 1}, "on_each_pair's_order": {"agree": 3, "disagree": 0}}, "all methods": {"on_each_member's_sign": {"agree": 0, "disagree": 3}, "on_each_pair's_order": {"agree": 3, "disagree": 0}}, "HSE06-D3(BJ) against r²SCAN+rVV10": {"on_each_member's_sign": {"agree": 2, "disagree": 0, "too_close_to_tell": 1}, "on_each_pair's_order": {"agree": 3, "disagree": 0}, "mean_difference": -0.203, "mean_absolute_difference_as_percent_of_the_mean_size": 105.2, "mean_absolute_difference_in_changes_between_members_as_percent_of_their_mean_size": 18.2}, "rev-vdW-DF2 against r²SCAN+rVV10": {"on_each_member's_sign": {"agree": 2, "disagree": 0, "too_close_to_tell": 1}, "on_each_pair's_order": {"agree": 3, "disagree": 0}, "mean_difference": -0.16, "mean_absolute_difference_as_percent_of_the_mean_size": 82.8, "mean_absolute_difference_in_changes_between_members_as_percent_of_their_mean_size": 39.4}, "RPBE against r²SCAN+rVV10": {"on_each_member's_sign": {"agree": 0, "disagree": 2, "too_close_to_tell": 1}, "on_each_pair's_order": {"agree": 3, "disagree": 0}, "mean_difference": 0.58, "mean_absolute_difference_as_percent_of_the_mean_size": 300.0, "mean_absolute_difference_in_changes_between_members_as_percent_of_their_mean_size": 33.3}}}, {"quantity": "the adsorption energy, in eV", "methods_and_checks": ["Plane-wave PAW DFT on slabs in the DFT code, with no zero-point terms. A learned potential proposed the structures, r²SCAN+rVV10 converged them, and any other method is a single point on those. This sort of step missed our check against measurements. Against 3 measured activation energies of hydrides' and HCl's sticking on Si(001) and Ge(001), with zero-point terms added and the lowest of our mechanisms for each, r²SCAN+rVV10 was off by 0.33 eV on average (98% of their mean size), and too low in each. On the same structures the error was 0.26 eV (77%) in HSE06-D3(BJ), 0.21 eV (62%) in rev-vdW-DF2, 0.19 eV (57%) in RPBE. An apparent activation energy of sticking is only a rough measure of the saddle's energy from the gas. RPBE has no dispersion term, so can put a state that dispersion binds, as it does a large adsorbed molecule, far too high. The methods' agreement is therefore also counted without it."], "members": [{"member": "at neighbouring atoms of two dimers in one row (bare Ge and bare Ge)", "note": "Its own record lists a doubt.", "r²SCAN+rVV10": -0.41, "HSE06-D3(BJ)": -0.59, "rev-vdW-DF2": -0.59, "RPBE": 0.04}, {"member": "at neighbouring atoms of two dimers in one row (bare Si and bare Ge)", "r²SCAN+rVV10": -0.43, "HSE06-D3(BJ)": -0.61, "rev-vdW-DF2": -0.64, "RPBE": 0.04}, {"member": "at neighbouring atoms of two dimers in one row (bare Si and bare Si)", "r²SCAN+rVV10": -0.37, "HSE06-D3(BJ)": -0.54, "rev-vdW-DF2": -0.39, "RPBE": 0.25}], "agreement": {"margin": 0.03, "all methods but RPBE": {"on_each_member's_sign": {"agree": 3, "disagree": 0}, "on_each_pair's_order": {"agree": 2, "disagree": 0, "too_close_to_tell": 1}}, "all methods": {"on_each_member's_sign": {"agree": 0, "disagree": 3}, "on_each_pair's_order": {"agree": 2, "disagree": 0, "too_close_to_tell": 1}}, "HSE06-D3(BJ) against r²SCAN+rVV10": {"on_each_member's_sign": {"agree": 3, "disagree": 0}, "on_each_pair's_order": {"agree": 2, "disagree": 0, "too_close_to_tell": 1}, "mean_difference": -0.177, "mean_absolute_difference_as_percent_of_the_mean_size": 43.8, "mean_absolute_difference_in_changes_between_members_as_percent_of_their_mean_size": 16.7}, "rev-vdW-DF2 against r²SCAN+rVV10": {"on_each_member's_sign": {"agree": 3, "disagree": 0}, "on_each_pair's_order": {"agree": 2, "disagree": 0, "too_close_to_tell": 1}, "mean_difference": -0.137, "mean_absolute_difference_as_percent_of_the_mean_size": 33.9, "mean_absolute_difference_in_changes_between_members_as_percent_of_their_mean_size": 316.7}, "RPBE against r²SCAN+rVV10": {"on_each_member's_sign": {"agree": 0, "disagree": 3}, "on_each_pair's_order": {"agree": 2, "disagree": 0, "too_close_to_tell": 1}, "mean_difference": 0.513, "mean_absolute_difference_as_percent_of_the_mean_size": 127.3, "mean_absolute_difference_in_changes_between_members_as_percent_of_their_mean_size": 283.3}}}, {"quantity": "the reaction energy, in eV", "methods_and_checks": ["Plane-wave PAW DFT on slabs in the DFT code, with no zero-point terms. A learned potential proposed the structures, r²SCAN+rVV10 converged them, and any other method is a single point on those. This sort of step missed our check against measurements. Against 3 measured activation energies of hydrides' and HCl's sticking on Si(001) and Ge(001), with zero-point terms added and the lowest of our mechanisms for each, r²SCAN+rVV10 was off by 0.33 eV on average (98% of their mean size), and too low in each. On the same structures the error was 0.26 eV (77%) in HSE06-D3(BJ), 0.21 eV (62%) in rev-vdW-DF2, 0.19 eV (57%) in RPBE. An apparent activation energy of sticking is only a rough measure of the saddle's energy from the gas. RPBE has no dispersion term, so can put a state that dispersion binds, as it does a large adsorbed molecule, far too high. The methods' agreement is therefore also counted without it."], "members": [{"member": "at neighbouring atoms of two dimers in one row (bare Ge and bare Ge)", "note": "Its own record lists a doubt.", "r²SCAN+rVV10": -1.9, "HSE06-D3(BJ)": -2.15, "rev-vdW-DF2": -1.84, "RPBE": -1.14}, {"member": "at neighbouring atoms of two dimers in one row (bare Si and bare Ge)", "r²SCAN+rVV10": -2.36, "HSE06-D3(BJ)": -2.59, "rev-vdW-DF2": -2.33, "RPBE": -1.61}, {"member": "at neighbouring atoms of two dimers in one row (bare Si and bare Si)", "r²SCAN+rVV10": -2.52, "HSE06-D3(BJ)": -2.74, "rev-vdW-DF2": -2.54, "RPBE": -1.81}], "agreement": {"margin": 0.03, "all methods but RPBE": {"on_each_member's_sign": {"agree": 3, "disagree": 0}, "on_each_pair's_order": {"agree": 3, "disagree": 0}}, "all methods": {"on_each_member's_sign": {"agree": 3, "disagree": 0}, "on_each_pair's_order": {"agree": 3, "disagree": 0}}, "HSE06-D3(BJ) against r²SCAN+rVV10": {"on_each_member's_sign": {"agree": 3, "disagree": 0}, "on_each_pair's_order": {"agree": 3, "disagree": 0}, "mean_difference": -0.233, "mean_absolute_difference_as_percent_of_the_mean_size": 10.3, "mean_absolute_difference_in_changes_between_members_as_percent_of_their_mean_size": 4.8}, "rev-vdW-DF2 against r²SCAN+rVV10": {"on_each_member's_sign": {"agree": 3, "disagree": 0}, "on_each_pair's_order": {"agree": 3, "disagree": 0}, "mean_difference": 0.0233, "mean_absolute_difference_as_percent_of_the_mean_size": 1.6, "mean_absolute_difference_in_changes_between_members_as_percent_of_their_mean_size": 12.9}, "RPBE against r²SCAN+rVV10": {"on_each_member's_sign": {"agree": 3, "disagree": 0}, "on_each_pair's_order": {"agree": 3, "disagree": 0}, "mean_difference": 0.74, "mean_absolute_difference_as_percent_of_the_mean_size": 32.7, "mean_absolute_difference_in_changes_between_members_as_percent_of_their_mean_size": 8.1}}}]}